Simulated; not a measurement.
{"property": "capture of carriers at a defect's level", "host": "β-Ga₂O₃", "formula": "Ga2O3", "space_group": "C2/m", "defect": "In on a site of Ga next to an interstitial O", "symbol": "In_Ga–O_i", "level": "(-1/-2)", "lies_on": "site 2 of Ga's 2 kinds (6 O at a mean 2.00 Å in the crystal)", "series": ["Capture at the levels of In_Ga–O_i in β-Ga₂O₃", "Capture at the (-1/-2) level of In_Ga in β-Ga₂O₃, alone and with a neighbouring defect", "Capture at the (-1/-2) level of O_i in β-Ga₂O₃, alone and with a neighbouring defect"], "method": "Every value is calculated by DFT, and not measured, in our plane-wave PAW DFT code. Each is under its method's name: the screened hybrid HSE06; DD-r²SCAN, which is r²SCAN with a share of 1/ε∞ = 0.265 of unscreened exact exchange; the middle-range hybrid HISS; or plain r²SCAN, whose gap is too narrow. The cell has 170 sites, on r²SCAN's lattice, with one mean-value k-point and smooth cutoffs centred on 510 eV (HSE06 and HISS) and 540 eV (DD-r²SCAN and r²SCAN). Each charge's start came from a search of many sites, shapes and spins in r²SCAN and HSE06, on an earlier build. HSE06 relaxed those starts. To find two states that a downhill path joins, one charge's structure is then given the other charge and relaxed. Each method relaxed both states at those spins, and followed each along the line through the minima, with closed shells kept unpolarised. Lower electronic states were searched for at both minima's structures, and not at the other points. The points take a looser SCF tolerance than the default, which moved a test's energy by under 0.2 meV. Where the carrier leaves its orbital on the defect, the difference of the two curves is extended as a straight line. Levels have Kumagai and Oba's correction (Phys. Rev. B 89, 195205), and count from that method's own band edges. The ions beyond the cell are added, as a second vibration that a point charge displaces, to the relaxation energies, Huang–Rhys factors, light, barriers and cross-sections. Cross-sections follow Alkauskas, Yan and Van de Walle (Phys. Rev. B 90, 075202), on each method's anharmonic curves. All take HSE06's electron–phonon coupling with the bands within 26 meV of the edge, uncorrected for the cell's charge, and a point charge's Sommerfeld factor at HSE06's harmonic mean mass. That analysis is by our own code. There is no spin–orbit coupling, dispersion term, vibrational entropy or narrowing of the gap by vibrations.", "lab_check": {"result": "This kind missed most of the marks that were set before it was compared with measurements. Only its levels passed. The figures are HSE06's, mostly for Si, Ge and GaN, and no gate oxide or silicon nitride was checked.", "levels": "Passed in HSE06 and DD-r²SCAN, and missed in the other two. 55 of 57 were found, and missed by 0.13 eV on average (10% of the gap), and by up to 0.67. DD-r²SCAN's missed by 0.13, HISS's by 0.18 and r²SCAN's by 0.28. Differences within a host missed by 0.14 eV, which is 90% of their mean size, though those over 0.2 eV had the right sign in 93% of pairs. The only three in oxides (Ga₂O₃ and ZnO) were all about 0.4 eV too shallow (34 to 71% of their depth). HSE06's gaps of GaN and AlN are 8% too narrow, and the other hybrids' 5 to 16% too wide. Oxides' gaps may be further off.", "relaxation_energies": "Missed. 20 were too large by 0.17 eV on average (53% of the measured mean), as an offset and not a factor, and the other hybrids' were larger still. In GaN about 0.07 eV of that comes from how the measured ones are defined. Changes within a host were good to 28%, and those over 0.1 eV had the right sign in 96% of pairs. Ten phonon energies were 37% too low, largely as they leave out the ions beyond the cell.", "light": "Missed. All 16 energies were too low, by 0.45 eV on average (17%; DD-r²SCAN's missed by 12% and HISS's by 11%) and by up to 1.3 in ZnO, though changes over 0.2 eV within a host all had the right sign. Ten widths in GaN were within 11% on average, but their order was unreliable.", "cross_sections": "Missed badly. 30 of 44 got a value. The 16 that release under three times their relaxation energy were off by a median factor of 10, and by up to 10⁵. The other 14 were off by a median factor of about 6,000, and by up to 10¹⁰ or more, nearly all too low, as were all 7 at attractive centres.", "barriers": "Missed. The cross-sections' own had a value for only 11, which missed by 0.02 eV on average, or as much as their size. Of the 16 classical barriers on the curves, 8 were under 0.1 eV, and the rest were 0.12 to 2.3 eV. So a high barrier or a small cross-section here doesn't show that the real capture is slow."}, "known_error": "A random sample, of 69 levels of 25 defects, was repeated in HSE06 in a cell about twice as large, at one k-point. In gaps over 2 eV the levels moved by 0.3% of the gap on average, the relaxation energies by 1.5% of their mean and the barriers by 5% of theirs. In narrower gaps those were 1.3%, 7% and 27%, the last mostly in a few cases. Cross-sections typically moved under twofold, but at worst by over 10⁵ (in Ge). By the later, fuller set of those repeats, about one in nine distances between the minima, and one in seven Huang–Rhys factors, moved by 10% or more. Searching 26 crossings in all coordinates changed their barriers by about 20% of their mean, and lowered 5 by over 0.1 eV. In a small cell, VASP's HSE06 repeated 172 sums of the two relaxation energies to 0.3% of their mean in the wider gaps, and to 0.5% in the narrower. In one more it ended in another electronic state, and was 55% higher. A barrier that rests on an extended curve is rough. Searching 61 defects again, with three times the random moves, found a lower state at 7 of their 183 stable charges (4%).", "definitions": "Q is the mass-weighted distance along the straight line from the higher charge's minimum (x = 0) to the lower's (x = 1). A charge's relaxation energy is its energy at the other's structure above its own minimum. Its phonon energy is from the cell's curvature along Q about that minimum, and its Huang–Rhys factor counts the phonons in its relaxation. A barrier on the curves is the least classical energy at which the two states meet, with the carrier at its band's edge. Tunnelling or a crossing off the line can make a real activation energy far lower, and a repulsive centre's field adds to it. Marcus's is (released − λ)²/4λ, for the mean relaxation energy λ, where the two are within twofold. A capture is inverted if it releases more than the final charge's relaxation energy. Light's energies are vertical ones, between the level and that band's edge. They're given where they lie in the gap and both charges keep the carrier on the defect, and don't show that it glows. A width is at half height, for a Gaussian. It takes one vibration along the line for all those in the cell, and so is narrower than they would give wherever soft and stiff ones both take part. A cross-section is for direct capture by many phonons alone, into one final structure, and is the coefficient over √(3kT/m), with the density-of-states mass. It leaves out capture through excited or hydrogen-like states, other vibrations, Auger capture and light, so a real one can be far larger. The carrier is taken to be in its band, though many oxides trap holes by themselves. A host's atom between the sites, with an empty site beside it, has sometimes just swung aside by about 1 Å, with its bonds whole. A small v is a vacancy.", "notes_with_values_in_HSE06_unless_they_name_another_method": ["In this host HSE06 traps a hole with no defect, about 0.24 eV from its band's edge. So a defect binds one only by as much as its level is deeper than that.", "Some of these results are doubtful; see the notes after them."], "band_gap_eV": {"HSE06": 4.21, "DD-r²SCAN": 5.54, "HISS": 5.39, "r²SCAN": 3.02}, "level_above_valence_band_eV": {"HSE06": 2.97, "DD-r²SCAN": 3.79, "HISS": 3.65, "r²SCAN": 2.17}, "distance_between_the_minima_u½Å": {"HSE06": 3.67, "DD-r²SCAN": 3.8, "HISS": 3.86, "r²SCAN": 3.5}, "longest_move_of_an_atom_Å": {"HSE06": 0.31, "DD-r²SCAN": 0.35, "HISS": 0.37, "r²SCAN": 0.29}, "part_of_each_relaxation_energy_from_ions_beyond_the_cell_eV": 0.3, "states": [{"charge": -1, "net_spin_μB": 1, "structure_in_HSE06": "One O lies between the sites, with 2 Ga at 2.02 to 2.10 Å, 2 O at 2.15 to 2.16 Å and 1 In at 2.29 Å. One In lies on a 6-fold site of Ga, with 7 O at 2.10 to 2.29 Å. Those two atoms are 2.29 Å apart.", "relaxation_energy_eV": {"HSE06": 1.62, "DD-r²SCAN": 1.79, "HISS": 1.86, "r²SCAN": 1.36}, "phonon_energy_meV": {"HSE06": 30, "DD-r²SCAN": 30, "HISS": 30, "r²SCAN": 29}, "Huang_Rhys_factor": {"HSE06": 48.0, "DD-r²SCAN": 53.0, "HISS": 56.0, "r²SCAN": 41.0}}, {"charge": -2, "net_spin_μB": 0, "structure_in_HSE06": "One O lies between the sites, with 2 Ga at 1.92 to 1.94 Å, 1 In at 2.15 Å and 2 O at 2.39 to 2.45 Å. One In lies on a 6-fold site of Ga, with 7 O at 2.12 to 2.28 Å. One O lies between the sites, with 3 Ga at 1.87 to 2.03 Å, 1 In at 2.16 Å and 2 O at 2.34 to 2.39 Å. A 3-fold site of O is empty, 1.33 Å from the O, 1.86 Å from the In and 1.10 Å from the O.", "relaxation_energy_eV": {"HSE06": 2.04, "DD-r²SCAN": 2.2, "HISS": 2.26, "r²SCAN": 1.77}, "phonon_energy_meV": {"HSE06": 37, "DD-r²SCAN": 38, "HISS": 38, "r²SCAN": 36}, "Huang_Rhys_factor": {"HSE06": 51.0, "DD-r²SCAN": 54.0, "HISS": 55.0, "r²SCAN": 44.0}}], "electron_capture": {"reaction": "In_Ga–O_i(-1) + e⁻ → In_Ga–O_i(-2)", "centre": "repulsive", "energy_released_eV": {"HSE06": 1.24, "DD-r²SCAN": 1.75, "HISS": 1.74, "r²SCAN": 0.85}, "barrier_on_the_curves_eV": {"HSE06": 0.07, "DD-r²SCAN": 0.02, "HISS": 0.03}, "Marcus's_barrier_eV": {"HSE06": 0.05, "DD-r²SCAN": 0.01, "HISS": 0.01, "r²SCAN": 0.08}, "absorbed_light_that_frees_the_carrier_eV": {"HSE06": 2.86, "DD-r²SCAN": 3.55, "HISS": 3.59, "r²SCAN": 2.21}, "direct_multiphonon_cross_section_at_300_K_cm²": {"HSE06": 6.9e-19, "DD-r²SCAN": 5.4e-18, "HISS": 4.1e-18, "r²SCAN": 1.2e-19}, "its_range_among_the_hybrids_in_decades": 0.9, "in_HSE06": {"coupling_eV_per_u½Å": 0.0062, "coupling_taken_at": "In_Ga–O_i(-2)", "Sommerfeld_factor_at_300_K": 0.029, "coefficient_at_300_K_cm³_per_s": 1.5e-11, "cross_section_cm²": {"150 K": 8.8e-20, "450 K": 1.7e-18}, "its_activation_energy_near_300_K_eV": 0.07}}, "hole_capture": {"reaction": "In_Ga–O_i(-2) + h⁺ → In_Ga–O_i(-1)", "centre": "attractive", "energy_released_eV": {"HSE06": 2.97, "DD-r²SCAN": 3.79, "HISS": 3.65, "r²SCAN": 2.17}, "barrier_rests_on_an_extended_curve_in": "HSE06, DD-r²SCAN and HISS", "Marcus's_barrier_eV": {"HSE06": 0.18, "DD-r²SCAN": 0.4, "HISS": 0.31, "r²SCAN": 0.06}, "emitted_light_eV": {"HSE06": 1.35, "DD-r²SCAN": 2.0, "HISS": 1.8, "r²SCAN": 0.81}, "its_width_at_0_K_eV": {"HSE06": 0.54, "DD-r²SCAN": 0.57, "HISS": 0.58, "r²SCAN": 0.48}, "doubts_on_the_cross_section": "An attractive centre often captures much faster through its hydrogen-like states.", "direct_multiphonon_cross_section_at_300_K_cm²": {"HSE06": 3.2e-19, "DD-r²SCAN": 2.1e-23, "HISS": 1.4e-21, "r²SCAN": 1.2e-16}, "its_range_among_the_hybrids_in_decades": 4.2, "in_HSE06": {"coupling_eV_per_u½Å": 0.0029, "coupling_taken_at": "In_Ga–O_i(-1)", "Sommerfeld_factor_at_300_K": 56.0, "coefficient_at_300_K_cm³_per_s": 1.9e-12, "cross_section_cm²": {"150 K": 1.6e-19, "450 K": 9.8e-19}, "its_activation_energy_near_300_K_eV": 0.06}}, "agreement_between_methods": {"the_level_lies": {"in the gap's upper half": "HSE06, DD-r²SCAN, HISS and r²SCAN"}, "the_lower_barrier_on_the_curves_is": {"the electron's": "HSE06, DD-r²SCAN, HISS and r²SCAN"}, "the_electron's_capture_is": {"not inverted": "HSE06, DD-r²SCAN, HISS and r²SCAN"}, "the_hole's_capture_is": {"inverted": "HSE06, DD-r²SCAN, HISS and r²SCAN"}, "range_of_λ_among_the_hybrids_as_percent_of_its_mean": 12}, "atoms_in_HSE06": {"orbital_that_takes_the_carrier": "By Löwdin's projections at x = 0.5 and one k-point, which can make like atoms differ, it has 56% on O1 (mostly p), 18% on O3 (mostly p) and 16% on O5 (mostly p), and 1% on the half of the atoms that is furthest from the defect.", "bonds_and_near_distances_that_change_most_Å_from_-1_to_-2": ["Ga3–O3 2.496 → 2.030", "O1–O5 2.15 → 2.45", "O1–O3 2.16 → 2.39", "Ga2–O1 2.103 → 1.920", "O1–In1 2.286 → 2.150", "Ga3–O10 1.918 → 2.018", "Ga1–O1 2.024 → 1.945", "Ga4–O11 1.887 → 1.948"], "columns": "atom | place at x = 0, in Å from the defect's middle | move to x = 1, in Å | moments at x = 0 and 1, in μB | Bader charges likewise", "nearest_atoms": ["In1 | -0.71 0.39 0.80 | 0.03 -0.03 -0.03 | 0.00 0.00 | 2.03 2.02", "O1 | 0.71 -0.39 -0.80 | 0.00 -0.04 0.14 | 0.63 0.00 | -0.95 -1.36", "Ga1 | -0.72 -1.11 -2.03 | 0.08 0.03 0.13 | 0.00 0.00 | 2.02 2.01", "O2 | -2.80 0.45 0.57 | 0.00 0.05 0.07 | 0.00 0.00 | -1.33 -1.34", "Ga2 | 2.42 0.34 0.19 | -0.10 -0.04 -0.09 | 0.00 0.00 | 2.01 2.02", "O3 | -1.10 -1.41 -0.23 | -0.31 -0.01 0.02 | 0.19 0.00 | -1.24 -1.34", "O4 | -0.34 2.12 -0.35 | 0.02 0.02 0.00 | 0.00 0.00 | -1.34 -1.34", "O5 | 2.49 0.47 -1.66 | 0.23 -0.01 -0.06 | 0.16 0.00 | -1.26 -1.34", "O6 | 1.25 0.42 1.68 | 0.01 0.01 0.04 | 0.00 0.00 | -1.34 -1.34", "O7 | -0.88 2.02 2.32 | 0.01 0.01 0.00 | 0.00 0.00 | -1.35 -1.35", "Ga3 | -3.54 -1.19 0.24 | 0.16 -0.02 -0.02 | 0.00 0.00 | 1.99 2.00", "O9 | -2.81 -2.79 0.74 | -0.07 -0.09 0.16 | 0.01 0.00 | -1.33 -1.34", "O10 | -4.96 -1.14 1.53 | 0.03 0.00 -0.02 | 0.00 0.00 | -1.35 -1.35", "Ga4 | 5.24 0.39 -2.09 | -0.12 0.00 0.00 | 0.00 0.00 | 1.99 1.99", "O11 | 6.63 0.39 -3.36 | -0.03 0.00 0.02 | 0.00 0.00 | -1.35 -1.35"]}, "curves_in_HSE06": {"columns": "x | Q in u½Å | the cell's energy in eV above its own minimum, of In_Ga–O_i(-1) | of In_Ga–O_i(-2). Brackets mark a point that the curve leaves out, as one charge's electrons are changing their state there or before it, and a dash one that wasn't obtained.", "points": ["-1.29 | -4.73 | (2.488) | –", "-0.96 | -3.52 | 1.410 | –", "-0.64 | -2.35 | 0.612 | (3.609)", "-0.32 | -1.18 | 0.148 | (2.759)", "0.00 | 0.00 | 0.000 | 1.745", "0.25 | 0.92 | 0.086 | 1.025", "0.50 | 1.83 | 0.338 | 0.477", "0.75 | 2.75 | 0.751 | 0.126", "1.00 | 3.67 | 1.322 | 0.000", "1.27 | 4.65 | 2.082 | 0.169", "1.50 | 5.48 | (2.798) | 0.636", "1.71 | 6.27 | – | 1.446", "1.91 | 7.01 | – | 2.661"]}, "host_crystal": {"primitive_cell_Å": ["0.0000 3.0398 0.0000", "-1.3888 0.0000 5.6410", "6.1283 -1.5199 0.0022"], "supercell_matrix": [[-2, -2, -1], [-4, 1, 0], [1, -1, -2]], "nearest_image_Å": 12.6, "means_over_directions_in_r²SCAN": {"optical_permittivity": 3.78, "static_permittivity": 11.0, "mean_longitudinal_optical_phonon_meV": 80}, "masses_of_one_band_and_valley_in_HSE06": {"electron": {"density_of_states": 0.27, "harmonic_mean": 0.27}, "hole": {"density_of_states": 3.7, "harmonic_mean": 3.6}}}, "notes_on_the_results": {"notes_with_values_in_HSE06_unless_they_name_another_method": ["In_Ga–O_i(-1) is never the lowest charge (a negative U), by at least 0.10 eV: 0 and -2 are equal at 3.07 eV from the valence band's edge."]}, "run_times": ["HSE06 relaxation and search for lower electronic states in our DFT code, 3 runs (171 atoms): 20 to 41 s each on one H100.", "HSE06 in our DFT code: both charges' relaxations, the points of both curves, and the searches for lower electronic states (171 atoms): 180 s on one H100.", "HSE06 relaxation of the perfect supercell, and band edges in the primitive cell, in our DFT code (170 atoms): 19 s on one H200.", "HSE06 electron–phonon couplings with the band edges in our DFT code (171 atoms): 170 s on one H100.", "DD-r²SCAN in our DFT code: both charges' relaxations, the points of both curves, and the searches for lower electronic states (171 atoms): 259 s on one H100.", "DD-r²SCAN relaxation of the perfect supercell, and band edges in the primitive cell, in our DFT code (170 atoms): 17 s on one H200.", "HISS in our DFT code: both charges' relaxations, the points of both curves, and the searches for lower electronic states (171 atoms): 331 s on one H100.", "HISS relaxation of the perfect supercell, and band edges in the primitive cell, in our DFT code (170 atoms): 51 s on one H200.", "r²SCAN in our DFT code: both charges' relaxations, the points of both curves, and the searches for lower electronic states (171 atoms): 1,011 s on 32 vCPUs (AMD EPYC 9755).", "r²SCAN relaxation of the perfect supercell, and band edges in the primitive cell, in our DFT code (170 atoms): 20 s on 32 vCPUs (AMD EPYC)."]}